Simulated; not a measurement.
{"material": "amorphous Si₉₂Al₈ oxynitride with 75% N", "family": "silicate glasses and oxynitrides", "design": {"base": "Si", "second": "Al", "second_percent": 8, "third": null, "third_percent": 0, "fourth": null, "fourth_percent": 0, "nitrogen": 75}, "nominal_atomic_percent": {"Al": 3.3, "N": 44.08, "O": 14.69, "Si": 37.93}, "method": "One cell of this glass, which learned potentials quenched from the melt and DFT then relaxed. One cell's values scatter about the glass's. Springs kept the hot anions from pairing. So fast a quench leaves more disorder than a real glass has, and the composition may really crystallise or unmix. VASP then calculated the cells in r²SCAN+rVV10 at one k-point, without spin. A cell counts as relaxed if no force is over 0.15 eV/Å. A learned potential proposes how the ions follow a strain or a field, and directions in which it slides are pinned. That can leave one cell's modulus a fifth too high. The moduli are Voigt's averages, an upper bound. Neighbours are counted within 1.32 times the cation's usual distance to its three nearest anions, and their means are over the cations. The mean bond length averages each kind of bond's median. The formation energy is from the elements' crystals and molecules, whose runs had their own cutoff and k-meshes, with no correction. The electrons' responses are plain r²SCAN's. The spectrum is of independent electrons on a finer mesh, with the empty bands raised by HSE06's shift. Tauc's line is fitted where α is 30,000 to 200,000 per cm, and no gap is given where it ends well below the cells' lowest transitions. The index is at 633 nm, from ε∞ in a finite field, with that spectrum's dispersion.", "check_against_measurements": {"summary": "Against measurements on dense films and bulk glasses of oxides and oxynitrides, this method's mean error, and its root-mean-square error in a change, were: density 1% low and 5% (45 cases); Young's modulus 18% low and 21% (29 cases); index 1% high and 3% (34 cases); dielectric constant κ 3% low and 37% (76 cases); Tauc gap 13% low and 23% (31 cases, and 1 with no value). Over amorphous materials of all sorts, they were 1% high and 2% for 50 bond lengths, and 1% high and 13% for 53 coordination numbers. No formation energy or thermal conductivity was compared.", "properties": {"density": {"bar": "met", "least_change_taken_as_resolved": "12%"}, "Young's modulus": {"bar": "missed, with an error in a change of 21% (23% among films), against a bar of 11% and 64% for predicting no change", "least_change_taken_as_resolved": "26%"}, "refractive index": {"bar": "missed, with an error in a change of 4.1% among films, against a bar of 3.5% and 19% for predicting no change", "least_change_taken_as_resolved": "7%"}, "dielectric constant κ": {"bar": "missed, with an error in a change of 37% (45% among films), against a bar of 15% and 90% for predicting no change", "least_change_taken_as_resolved": "45%"}, "Tauc gap": {"bar": "missed, with an error in a change of 23%, against a bar of 9% and 39% for predicting no change", "least_change_taken_as_resolved": "26%"}, "mean bond length": {"bar": "missed, with an error in a change of 2.7% among films, against a bar of 2% and 22% for predicting no change", "least_change_taken_as_resolved": "4%"}, "mean coordination number": {"bar": "missed, with an error in a change of 13% (15% among films), against a bar of 10% and 69% for predicting no change", "least_change_taken_as_resolved": "17%"}}}, "atoms_in_the_cell": {"Al": 3, "N": 45, "O": 15, "Si": 39}, "density_g_per_cm3": 2.872, "youngs_modulus_gpa": 191.844, "mean_coordination": 4.024, "mean_bond_length_angstrom": 1.733, "formation_energy_ev_per_atom": -1.469, "static_dielectric_constant": 7.525, "refractive_index": 1.901, "tauc_gap_ev": 4.939, "bulk_modulus_gpa": 141.078, "shear_modulus_gpa": 75.33, "electronic_dielectric_constant": 3.525, "hse06_gap_between_levels_at_gamma_ev": 4.466, "failures": [], "structure_from_the_learned_potential": {"cubic_cell_side_angstrom": 10.583, "positions_angstrom": {"Al": [[6.579, 9.718, 4.785], [8.206, 6.579, 1.325], [9.98, 8.825, 4.274]], "N": [[10.37, 3.732, 9.701], [2.832, 7.16, 8.749], [7.334, 1.762, 2.958], [3.161, 9.997, 6.678], [1.602, 5.886, 3.12], [6.29, 3.973, 6.899], [9.277, 9.062, 8.466], [3.109, 9.438, 9.716], [9.674, 8.107, 5.949], [3.519, 4.294, 2.047], [4.378, 6.991, 2.814], [9.983, 5.968, 1.242], [4.783, 1.087, 9.973], [0.442, 8.296, 10.049], [5.524, 5.614, 8.972], [7.69, 1.588, 0.261], [8.181, 5.862, 5.646], [7.73, 4.936, 0.597], [0.783, 9.909, 5.019], [7.272, 1.621, 8.18], [6.901, 7.984, 1.654], [1.462, 1.741, 6.148], [10.418, 0.822, 9.912], [5.01, 3.066, 4.234], [7.297, 1.366, 5.355], [2.389, 4.081, 4.968], [9.445, 0.396, 6.507], [9.755, 6.219, 8.108], [2.19, 2.483, 0.218], [9.165, 3.599, 6.898], [6.295, 9.804, 9.977], [5.836, 8.086, 5.157], [0.949, 9.922, 7.833], [3.74, 3.698, 6.893], [9.187, 3.268, 1.767], [3.806, 1.734, 2.249], [8.043, 7.245, 10.048], [9.845, 1.728, 4.212], [7.48, 3.985, 4.491], [6.85, 9.84, 6.637], [4.919, 8.173, 7.934], [2.194, 1.752, 8.569], [4.98, 5.614, 5.195], [1.132, 3.067, 2.723], [2.154, 7.012, 1.046]], "O": [[9.997, 0.821, 1.873], [10.338, 4.528, 4.535], [5.523, 10.516, 3.662], [6.011, 3.387, 1.584], [4.416, 3.431, 9.332], [4.508, 9.596, 1.491], [4.798, 7.428, 0.119], [7.333, 7.315, 7.459], [3.071, 7.89, 5.039], [1.081, 4.288, 7.424], [8.376, 9.856, 3.996], [10.448, 8.011, 2.811], [8.724, 9.671, 0.494], [2.987, 10.15, 3.701], [7.812, 4.346, 8.874]], "Si": [[8.78, 6.935, 6.765], [1.211, 4.424, 3.84], [6.213, 8.334, 6.852], [6.628, 5.09, 5.558], [10.189, 4.5, 8.087], [2.517, 2.847, 1.804], [10.07, 9.434, 6.943], [7.52, 2.738, 1.558], [8.949, 4.358, 5.313], [0.142, 0.925, 5.432], [7.644, 3.269, 7.68], [3.332, 8.816, 8.014], [5.214, 7.89, 1.643], [0.861, 2.238, 9.722], [9.616, 7.544, 9.232], [4.542, 6.977, 9.101], [0.056, 9.815, 9.263], [7.409, 8.761, 0.156], [4.94, 4.201, 8.001], [8.345, 0.928, 4.032], [3.045, 5.992, 2.187], [4.58, 10.022, 10.37], [4.744, 3.182, 2.541], [10.239, 2.259, 2.641], [2.491, 9.452, 5.097], [4.543, 7.195, 4.584], [2.007, 0.584, 7.329], [6.552, 0.977, 9.674], [7.129, 5.566, 9.693], [2.118, 7.891, 10.155], [9.143, 0.662, 0.489], [4.198, 0.174, 2.844], [3.476, 2.155, 9.663], [7.746, 0.621, 6.829], [4.07, 4.132, 5.249], [2.059, 3.366, 6.525], [9.476, 4.456, 0.571], [0.647, 6.821, 2.023], [6.632, 2.548, 4.357]]}}, "structure_relaxed_by_dft": {"cubic_cell_side_angstrom": 10.578, "positions_angstrom": {"Al": [[6.566, 9.74, 4.801], [8.198, 6.584, 1.322], [9.975, 8.82, 4.264]], "N": [[10.363, 3.742, 9.694], [2.827, 7.152, 8.75], [7.337, 1.768, 2.949], [3.155, 9.982, 6.668], [1.594, 5.884, 3.109], [6.281, 3.97, 6.907], [9.281, 9.055, 8.453], [3.098, 9.427, 9.718], [9.678, 8.106, 5.937], [3.513, 4.292, 2.054], [4.374, 6.992, 2.819], [9.979, 5.98, 1.221], [4.773, 1.082, 9.954], [0.442, 8.291, 10.049], [5.524, 5.608, 8.971], [7.685, 1.586, 0.253], [8.181, 5.864, 5.635], [7.716, 4.934, 0.609], [0.784, 9.902, 5.023], [7.268, 1.623, 8.175], [6.901, 7.975, 1.655], [1.467, 1.744, 6.14], [10.412, 0.828, 9.896], [5.006, 3.056, 4.231], [7.278, 1.328, 5.332], [2.393, 4.086, 4.969], [9.444, 0.4, 6.494], [9.748, 6.218, 8.097], [2.181, 2.499, 0.217], [9.154, 3.606, 6.9], [6.288, 9.802, 9.987], [5.832, 8.095, 5.161], [0.952, 9.922, 7.827], [3.738, 3.701, 6.896], [9.185, 3.269, 1.766], [3.799, 1.728, 2.238], [8.035, 7.24, 10.044], [9.837, 1.719, 4.203], [7.475, 3.97, 4.511], [6.85, 9.835, 6.655], [4.916, 8.165, 7.933], [2.195, 1.752, 8.566], [4.984, 5.609, 5.196], [1.131, 3.066, 2.732], [2.159, 7.017, 1.048]], "O": [[9.997, 0.825, 1.865], [10.335, 4.518, 4.539], [5.518, 10.507, 3.65], [6.007, 3.381, 1.587], [4.407, 3.433, 9.341], [4.499, 9.591, 1.486], [4.798, 7.421, 0.126], [7.335, 7.311, 7.458], [3.069, 7.87, 5.041], [1.075, 4.284, 7.417], [8.369, 9.831, 3.982], [10.449, 8.022, 2.799], [8.72, 9.67, 0.488], [2.982, 10.124, 3.688], [7.811, 4.339, 8.883]], "Si": [[8.779, 6.938, 6.753], [1.214, 4.426, 3.841], [6.211, 8.332, 6.858], [6.627, 5.084, 5.567], [10.18, 4.503, 8.087], [2.509, 2.847, 1.805], [10.075, 9.43, 6.934], [7.521, 2.743, 1.545], [8.944, 4.355, 5.314], [0.145, 0.929, 5.422], [7.639, 3.268, 7.683], [3.326, 8.802, 8.006], [5.216, 7.886, 1.65], [0.856, 2.247, 9.711], [9.61, 7.538, 9.23], [4.536, 6.966, 9.1], [0.062, 9.808, 9.26], [7.405, 8.758, 0.16], [4.934, 4.196, 8.008], [8.342, 0.912, 4.012], [3.045, 5.994, 2.188], [4.571, 10.015, 10.358], [4.736, 3.178, 2.538], [10.234, 2.262, 2.638], [2.49, 9.434, 5.093], [4.548, 7.19, 4.588], [2.013, 0.586, 7.32], [6.542, 0.975, 9.666], [7.124, 5.56, 9.698], [2.115, 7.891, 10.153], [9.141, 0.667, 0.48], [4.19, 0.169, 2.834], [3.468, 2.155, 9.667], [7.748, 0.62, 6.825], [4.074, 4.125, 5.246], [2.062, 3.369, 6.522], [9.473, 4.46, 0.575], [0.647, 6.825, 2.012], [6.629, 2.536, 4.346]]}}, "run_times": ["melt and quench on the learned potential PET-MAD-S 1.6 (with VASP's single points, to correct its pressure), 6 runs (102 to 104 atoms): 3,690 to 4,041 s each on 4 vCPUs (Intel Xeon).", "r²SCAN+rVV10 relaxation in VASP, 6 runs (102 to 104 atoms): 259 to 1,552 s each on 16 vCPUs (AMD EPYC, Intel Xeon).", "r²SCAN response to a field in VASP, 4 runs (102 to 104 atoms): 747 to 989 s each on 16 vCPUs (AMD EPYC, Intel Xeon).", "r²SCAN+rVV10 force constants in VASP, 4 runs (102 to 104 atoms): 469 to 627 s each on 16 vCPUs (AMD EPYC).", "r²SCAN+rVV10 elastic constants in VASP, 6 runs (102 to 104 atoms): 519 to 947 s each on 16 vCPUs (AMD EPYC, Intel Xeon).", "HSE06 levels in VASP, 4 runs (102 to 104 atoms): 75 to 125 s each on 16 vCPUs (AMD EPYC, Intel Xeon).", "r²SCAN optical spectrum in VASP, 4 runs (102 to 104 atoms): 417 to 841 s each on 16 vCPUs (AMD EPYC)."]}